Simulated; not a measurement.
{"formula": "Sr2PdGa3", "space_group": "P-6m2", "property": "relaxed structure and formation energy", "method": {"name": "r²SCAN", "program": "dft", "known_error": "On alloys and other crystals with few anions or none in our tests, it missed measured formation enthalpies by 0.05 eV per atom and volumes by 1.5% on average. Its competing phases and elements may have used any of our builds. Put on one zero, their energies agreed within 0.13 meV per atom in nine of ten, but about one magnetic run in fifty ended in another state."}, "notes": ["A learned potential took the relaxation's first steps, and DFT finished it. No distortion of lower symmetry was looked for, except any that an order of spins or orbitals brings, so the crystal may be unstable against one.", "The hull is built from a list of measured and predicted phases of these elements, in the same method. Most of those were relaxed by a learned potential and then loosely by DFT, which in a few left the potential's cell as it was.", "In our tests the cohesive energies of 22 transition metals missed by 0.4 eV per atom on average, and a compound carries its elements' errors in proportion.", "The states at the Fermi level are averaged over about 0.1 eV.", "A label such as Ga1 counts that element's sites, in the structure's order.", "The formation energy is relative to fcc Sr (ferromagnetic in r²SCAN, unlike the real metal; the moments lower that metal by about 8 meV per Sr atom), fcc Pd (ferromagnetic in r²SCAN, unlike the real metal; the moments lower that metal by about 10 meV per Pd atom) and α-Ga."], "values": {"formation_energy_eV_per_atom": -0.634, "energy_above_hull_meV_per_atom": 27, "cohesive_energy_eV_per_atom": 3.34, "band_gap_eV": 0.0, "states_at_fermi_level_per_eV_per_atom": 0.64, "unenhanced_sommerfeld_coefficient_mJ_per_K2_per_mol_of_atoms": 1.5, "density_g_per_cm3": 5.38, "volume_Å3_per_atom": 25.23, "magnetic_order": "none", "dimensions_of_bonding": 3, "is_polar": false, "nearest_neighbours_Å": {"Ga–Ga": 2.5, "Pd–Ga": 2.5, "Sr–Ga": 3.38}, "neighbours": {"Sr": "9 Ga (3 at 3.38 and 6 at 3.45 Å) and 3 Pd at 3.38 Å", "Pd": "3 Ga at 2.50 Å and 6 Sr at 3.38 Å", "Ga1": "3 Ga at 2.50 Å and 6 Sr at 3.45 Å", "Ga2": "3 Pd at 2.50 Å and 6 Sr at 3.38 Å", "Ga3": "3 Ga at 2.50 Å and 6 Sr at 3.45 Å"}, "lowest_mixture_of_other_formulas": [{"formula": "SrGa2", "space_group": "P6/mmm", "share_of_atoms": 0.5, "formation_energy_eV_per_atom": -0.602, "structure_is_from": "the Materials Project"}, {"formula": "SrPdGa", "space_group": "P2_1/c", "share_of_atoms": 0.5, "formation_energy_eV_per_atom": -0.72, "structure_is_by_analogy": true}], "energy_above_that_mixture_meV_per_atom": 27}, "structure": {"cell": {"a": 4.328, "c": 9.332}, "sites": [["Sr", "2g", 0, 0, 0.2446], ["Pd", "1c", "1/3", "2/3", 0], ["Ga", "1d", "1/3", "2/3", 0.5], ["Ga", "1e", "2/3", "1/3", 0], ["Ga", "1f", "2/3", "1/3", 0.5]], "relaxed_in": "r²SCAN", "before_relaxation": {"source": "a calculated one, made by putting other elements into a structure from the Materials Project or the Crystallography Open Database and relaxing it with the learned potential PET-OMat", "space_group": "P-6m2", "cell": {"a": 4.384, "c": 9.349}, "sites": [["Sr", "2g", 0, 0, 0.2412], ["Pd", "1c", "1/3", "2/3", 0], ["Ga", "1d", "1/3", "2/3", 0.5], ["Ga", "1e", "2/3", "1/3", 0], ["Ga", "1f", "2/3", "1/3", 0.5]]}}, "notes_on_the_results": {"notes": ["Another structure of this formula, one from Alexandria in space group Pmm2, lies 14 meV per atom above the crystal.", "No lower state came from starting with parallel or opposed spins. The first, coarse run had moments, which died in the relaxation."]}, "run_times": {"relaxation_and_ground_state": ["The learned potential PET-MAD, first guess at the structure, which DFT may not use (6 atoms): 12 s on 4 vCPUs (AMD EPYC).", "r²SCAN single point, 9 runs: from 6 s (6 atoms, 256 k-points, light settings) to 48 s (12 atoms, 128 k-points, spin-polarised, light settings) on 4 vCPUs (AMD EPYC), summing to 3.2 min.", "r²SCAN relaxation, 3 runs (6 atoms, 5 steps): from 8 s (864 k-points) to 14 s (324 k-points, spin-polarised) on 16 vCPUs (AMD EPYC), summing to 35 s.", "r²SCAN single point with band energies (6 atoms, 405 k-points, bands at 128 k-points): 23 s on 4 vCPUs (AMD EPYC).", "Together these used 24 vCPU-minutes."]}}